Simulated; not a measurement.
{"formula": "ScHfSe3", "space_group": "C2/m", "property": "band gap", "method": {"name": "HSE06, without phonons or spin–orbit coupling", "program": "dft", "known_error": "In our tests HSE06 closed several narrow gaps, of up to 0.3 eV, and an optical one of 0.75 eV. A zero can also be false where the real crystal has a lower symmetry."}, "notes": ["The calculation keeps the crystal's symmetry, so it could miss a gap that needs orbitals or charges to order, or atoms to pair."], "structure": {"cell": {"a": 6.565, "b": 11.492, "c": 6.573, "beta": 109.62}, "sites": [["Sc", "4g", 0, 0.1636, 0], ["Hf", "4h", 0, 0.3389, 0.5], ["Se", "4i", 0.2525, 0, 0.2486], ["Se", "8j", 0.2484, 0.1678, 0.7456]], "relaxed_in": "r²SCAN", "starting_structure": "a calculated one from the Alexandria database"}, "values": {"band_gap_eV": 0.0}, "ground_state": {"method": "r²SCAN", "program": "dft", "energy_above_hull_meV_per_atom": 46, "band_gap_eV": 0.0, "band_gap_with_spin_orbit_eV": 0.0, "magnetic_order": "none"}, "run_times": {"this_property": ["HSE06 single point with band energies (10 atoms, 4×4×4 k-mesh, bands at 5 k-points): 41 s on 16 vCPUs (AMD EPYC)."]}}